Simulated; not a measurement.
{"formula": "Ni2FeGe", "space_group": "P4/mmm", "property": "band gap", "method": {"name": "HSE06, without phonons or spin–orbit coupling", "program": "dft", "known_error": "In our tests HSE06 closed several narrow gaps, of up to 0.3 eV, and an optical one of 0.75 eV. A zero can also be false where the real crystal has a lower symmetry."}, "notes": ["The remaining notes are on the crystal's structure and ground state.", "r²SCAN puts the magnetic metals Cr, Fe and Co too low in energy beside many of their compounds, so one that has been made can seem unstable, most of all where that element is among its competing phases.", "r²SCAN can give a metal moments that are too large, or that the real one lacks, and can choose the wrong order."], "values": {"band_gap_eV": 0.0}, "structure": {"cell": {"a": 3.584, "c": 3.596}, "sites": [["Ni", "2e", 0, 0.5, 0.5], ["Fe", "1a", 0, 0, 0], ["Ge", "1c", 0.5, 0.5, 0]], "relaxed_in": "r²SCAN", "starting_structure": "a calculated one from the Alexandria database"}, "ground_state": {"method": "r²SCAN", "program": "dft", "energy_above_hull_meV_per_atom": 62, "band_gap_eV": 0.0, "magnetic_order": "antiferromagnetic"}, "run_times": {"this_property": ["HSE06 single point with band energies (8 atoms, 216 k-points, bands at 12 k-points, spin-polarised): 39 s on 16 vCPUs (AMD EPYC).", "HSE06 single point (8 atoms, 216 k-points, spin-polarised): 28 s on 16 vCPUs (AMD EPYC).", "Together these used 18 vCPU-minutes."]}}